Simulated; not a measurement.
{"step": "SiH3Cl* → SiH3* + Cl*", "covered_by": "Br*, 10 in the cell, or 6.5 a nm²", "face": "NbSi₂(10-12)", "about": "Part of a network of reactions for the thermal atomic layer deposition of NbSi2 on itself. The slab was cut from the crystal at rev-vdW-DF2's lattice (a = 4.810, c = 6.607 Å), and is 7.6 Å thick, with its lowest 52% of atoms held and Si outermost. In rev-vdW-DF2 it had the lowest surface energy, by only 1 to 3%, of 24 endings of 6 low-index faces that aren't polar, each in its smallest cell, at chemical potentials midway between those of the film's equilibria with its two neighbouring solids. In rev-vdW-DF2's tests of this slab with Cl, CO and an adatom, a finer k-mesh than the energies' moved an energy of adsorption by up to 0.006 eV (0.5%), a wider cell (where the site was the same) by 0.01 eV (1.0%), and more held layers by 0.03 eV (2.5%), where the percentages are of those energies' mean size.", "method": "Plane-wave PAW DFT in our DFT code. rev-vdW-DF2 made the structures and vibrations, from starts that learned potentials proposed, and r²SCAN+rVV10, optB88-vdW and RPBE are single points on those structures. optB88-vdW is close kin to rev-vdW-DF2, so their agreement shows little. RPBE has no dispersion, so it binds large fragments too weakly, to the slab and to each other. A star marks what is adsorbed. Energies are electronic, with no zero-point energy unless they say so. PET-MAD ran with D3 dispersion. The slab is Nb27Si60, with its lowest 45 atoms held, in a cell of 1.53 nm² by 22.5 Å, with a dipole correction. Its k-mesh is 2×2 shifted for structures and 3×3 shifted for energies, which are extrapolated from a Gaussian smearing of 0.2 eV. Each energy had a search for lower electronic states. rev-vdW-DF2's also tested for a magnet, and the other methods have spin only where it found one. In a bond or a structure the slab's atoms are marked (s) and the layer's (l), and z is from the slab's highest atom under the layer alone. Atoms count as bonded within 1.22 times the sum of their covalent radii plus 0.1 Å, and hollows of different stacking aren't told apart. Wavenumbers are with the slab held still, so by the reduced mass the stretch of a bond to one of its atoms is too low, by up to about half where that atom is much the lighter. The layer is held still too, so the stretch of a heavy atom's bond to one of its light atoms can be several times too low. The layer's copies are spectators, and whatever the equation names is added to them. Every structure has that same count, which stay whole on the slab but are arranged anew, and its energy is taken against the layer alone, as its own search arranged it, which needn't be the lowest way. What is added can squeeze the spectators into the rest of a small cell, which can cost more than on a wide face at this coverage. Only a metal atom that is added, bare or in a complex, may bond to spectators, and not if one of its ligands is their like. Any other bond to one counts as another species, and so as another step. Whether such a layer would form, or last at a process's temperature, isn't tested here. Each reactant and product is at its lowest found, in a cell of its own with the whole layer. But SiH3Cl* was sought by landing the free molecule, so a lower form may lie behind a barrier. A path may pass through such a form, and the values still count from the given one.", "the_layer_alone_in_rev-vdW-DF2": {"copies_by_their_bonds": {"Br to 1 Nb and 1 Si": 6, "Br to 1 Si": 3, "Br to 1 Nb and 2 Si": 1}, "it_rebuilds_the_face": "It moves atoms of the slab by up to about 1.2 Å."}, "search": "The learned potential PET-MAD began 18 scans and 40 guesses with the bonds half made, tried tops in 64 further arrangements of the spectators, and refined the lowest. DFT tried 1 of its lowest paths, and a lower one may exist. Moves between sites, of the spectators too, are taken to be faster than the step.", "known_errors": ["Against 15 barriers of small molecules on Ru, Rh, Ir and NiAl, derived from measurements (three are those of functionals that match molecular beams, one of them RPBE), the mean absolute error was 0.41 eV (46% of the mean size) in rev-vdW-DF2, 0.50 (55%) in r²SCAN+rVV10, 0.35 (39%) in optB88-vdW and 0.16 (18%) in RPBE. On average rev-vdW-DF2 put the 7 from the gas 0.56 eV (77%) too low, the 5 splittings on the surface 0.29 eV (31%) too low and the 3 recombinations 0.28 eV (22%) too high. In rev-vdW-DF2, 29 differences between them of over 0.2 eV (0.87 on average) were 58% off, and 86% had the right sign. So rev-vdW-DF2 missed our pass mark (0.2 eV and 25%, with differences under 50% off and 85% right in sign). RPBE met it. Trends between faces are barely tested. No measured case had a halogen, a precursor or a large ligand, or was on Mo or a silicide.", "That check is of clean faces. Among spectators only two values were checked, water's binding among O on Ru and CO's barrier to burning among O on Rh (with 0.44 of a layer, against the measured 0.5), and the mean absolute error was 0.18 eV (20% of the mean size) in rev-vdW-DF2, 0.33 (37%) in r²SCAN+rVV10, 0.18 (21%) in optB88-vdW and 0.27 (30%) in RPBE. These are too few for a pass.", "A lower arrangement may exist. A fragment that is no step's reactant has seldom had such a start.", "Of 161 random states and tops on covered faces, a search twice as long from another seed found one lower by over 0.1 eV for 29 (18%), by 1.12 eV at most, and only a higher one for 25. It found one for 1 of the 2 that had none.", "In 14 random cases with no spin in the narrower cells, VASP's r²SCAN+rVV10 gave the saddles' heights over their two ends within 0.008 eV of this program's on average (1.0% of their mean size), and 0.04 eV at worst."], "outcome": "On the lowest proposed path DFT couldn't converge this step's saddle, so the barrier is only an estimate, which may be too high or too low. The top is no stationary point: DFT relaxed it with its reacting coordinates held where PET-MAD's path was highest, and with springs on any other bond within the adsorbate that was about to part. ", "top_above_the_reactants_eV": {"clean": {"rev-vdW-DF2": 0.22, "r²SCAN+rVV10": 0.23, "optB88-vdW": 0.28, "RPBE": 0.24}}, "top_above_the_free_molecule_eV": {"clean": {"rev-vdW-DF2": -0.78, "r²SCAN+rVV10": -0.8, "optB88-vdW": -0.57, "RPBE": 0.02}}, "top_above_the_products_eV": {"clean": {"rev-vdW-DF2": 0.83, "r²SCAN+rVV10": 0.93, "optB88-vdW": 0.97, "RPBE": 0.77}}, "reaction_energy_eV": {"covered": {"rev-vdW-DF2": 0.06, "r²SCAN+rVV10": 0.19, "optB88-vdW": 0.23, "RPBE": 0.84, "range": "0.78 eV, 236% of their mean size (0.17 eV without RPBE)", "signs": "agree"}, "clean": {"rev-vdW-DF2": -0.61, "r²SCAN+rVV10": -0.7, "optB88-vdW": -0.69, "RPBE": -0.53}}, "entrance": {"about": "A rough estimate of what it costs to get through the layer. PET-MAD pressed the molecule through the layer onto the slab and lifted it off in several ways, and DFT relaxed only the highest point of the lowest one or two, with the height of its centre held and springs that keep its bonds from stretching far, which can raise it. A point whose layer then moved by over 0.8 Å is passed over, so the easiest way in may be lower. It lay 2.5 Å from the slab. That is no saddle, it includes any rearranging of the layer, and the factor has no entropy. In rev-vdW-DF2 it takes 1.2 eV/Å to hold it there, so it's on a steep slope, and the top lies elsewhere.", "above_the_free_molecule_eV": {"rev-vdW-DF2": 0.56, "r²SCAN+rVV10": 0.52, "optB88-vdW": 0.53, "RPBE": 1.57, "range": "1.05 eV, 132% of their mean size (0.04 eV without RPBE)", "signs": "agree"}, "°C": [200, 300, 400], "log10_Boltzmann_factor": {"rev-vdW-DF2": [-5.9, -4.9, -4.2], "r²SCAN+rVV10": [-5.5, -4.6, -3.9], "optB88-vdW": [-5.7, -4.7, -4.0], "RPBE": [-16.7, -13.8, -11.7], "range": [11.2, 9.2, 7.8], "range_without_RPBE": [0.4, 0.3, 0.3]}}, "in_rev-vdW-DF2": {"apart": {"SiH3Cl*": "it lies clear of the slab", "Cl*": "Cl to 1 Si", "SiH3*": "Si to 2 Nb and 1 Si; H to 1 Nb"}, "at_the_top": {"bonds_to_the_slab_Å": {"Si1–Si(s)": [2.5], "Si1–Nb(s)": [2.58, 2.6], "H2–Nb(s)": [1.85], "H3–Nb(s)": [1.87], "Cl5–Si(s)": [2.21]}, "own_bonds_Å": {"Si1–H2": 1.73, "Si1–H3": 1.73, "Si1–H4": 1.48}, "bader_charge_e": -0.83, "bader_charges_e": {"Si1": 1.4, "H2": -0.48, "H3": -0.48, "H4": -0.59, "Cl5": -0.68}, "work_function_eV": {"the_layer_alone": 4.99, "with_it": 5.21}, "wavenumbers_cm-1": "37 124 144 167 253 320 481 537 602 683 950 1083 1550 1590 2192", "to_the_nearest_spectators_Å": ["H2–Br(l) 2.66", "H3–Br(l) 3.23", "Cl5–Br(l) 3.23"]}}, "notes": ["SiH3Cl* is bound differently on the clean face (Si to 2 Nb and 1 Si; H to 1 Nb (×2)), so the two faces' values are of unlike states.", "In RPBE the reactant lies above the free molecule at this structure, so barriers and rates from that state mean little there."], "notes_on_the_results": {"doubts": ["SiH3Cl*, with the layer, moves an atom of the slab by about 1.21 Å, so it doesn't simply lie on the face as that was cut.", "In rev-vdW-DF2 1 of 4 starts of SiH3Cl* on the clean face didn't stay as they were. The lowest of those became SiH2Cl* + H*, 0.10 eV above the given state, which may be short-lived.", "Cl*, with the layer, moves an atom of the slab by about 1.2 Å, so it doesn't simply lie on the face as that was cut.", "SiH3*, with the layer, moves an atom of the slab by about 1.22 Å, so it doesn't simply lie on the face as that was cut.", "The top, with the layer, moves an atom of the slab by about 1.13 Å, so it doesn't simply lie on the face as that was cut."]}, "run_times": ["a search for a fragment's layers with the learned potential PET-MAD (109 atoms): 3,248 s on 16 vCPUs (AMD EPYC).", "anneals by molecular dynamics, and relaxations with a learned potential, and not DFT (97 atoms): 101 s on one shared H100.", "relaxations with a learned potential, and not DFT (97 atoms): 2 s on one shared H100.", "rev-vdW-DF2 relaxation of a slab in our DFT code, 5 runs (97 atoms): 84 to 143 s each on 16 vCPUs (AMD EPYC).", "rev-vdW-DF2 single point on a slab in our DFT code, with a search for lower electronic states, 4 runs (97 to 102 atoms): 21 to 302 s each on 16 vCPUs (AMD EPYC, Intel Xeon).", "a search for a fragment's poses with the learned potential PET-MAD (92 atoms): 336 s on 16 vCPUs (AMD EPYC).", "a search for a step's saddles with the learned potential PET-MAD, 2 runs (92 to 102 atoms): 671 to 1,493 s each on 16 vCPUs (AMD EPYC).", "a search for a fragment's poses among spectators with the learned potential PET-MAD (102 atoms): 1,185 s on 16 vCPUs (AMD EPYC).", "rev-vdW-DF2 search for a saddle and its ends in our DFT code, with the learned potential PET-MAD choosing the steps (102 atoms): 693 s on 16 vCPUs (AMD EPYC).", "r²SCAN+rVV10 single point on a slab in our DFT code, with a search for lower electronic states, 2 runs (97 to 102 atoms): 103 to 127 s each on 16 vCPUs (AMD EPYC).", "optB88-vdW single point on a slab in our DFT code, with a search for lower electronic states, 2 runs (97 to 102 atoms): 54 to 63 s each on 16 vCPUs (AMD EPYC).", "RPBE single point on a slab in our DFT code, with a search for lower electronic states, 2 runs (97 to 102 atoms): 31 to 32 s each on 16 vCPUs (AMD EPYC).", "rev-vdW-DF2 force constants of an adsorbate by finite differences in our DFT code (102 atoms): 378 s on 16 vCPUs (AMD EPYC)."]}